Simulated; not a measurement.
{"formula": "Tl2SrCaCl6", "space_group": "R3", "property": "relaxed structure and formation energy", "method": {"name": "r²SCAN+rVV10", "program": "our DFT code"}, "notes": ["A learned potential took the relaxation's first steps, and DFT finished it. No distortion of lower symmetry was looked for, except any that an order of spins or orbitals brings, so the crystal may be unstable against one.", "The values with spin–orbit coupling rest on a further run, with no atom moved. All the others leave it out. In our tests on six compounds, our DFT code and VASP differed by 0.01 eV per atom on average in the coupling's effect on the formation energy.", "The hull is built from a list of measured and predicted phases of these elements, in the same method. Most of those were relaxed by a learned potential and then loosely by DFT, which in a few left the potential's cell as it was.", "Without spin–orbit coupling, which lowers free atoms of Tl, Pb, Bi and Po, the cohesive energy is too high.", "A label such as Tl1 counts that element's sites, in the structure's order.", "Our list of phases has no other structure of this formula, so none was compared.", "Without spin–orbit coupling, the gap in r²SCAN+rVV10 of a halide of Tl or Pb is typically about 10% too narrow.", "With spin–orbit coupling a gap in r²SCAN+rVV10 is usually too narrow, so it needn't be nearer the real one than the gap without."], "structure": {"cell": {"a": 7.643, "c": 18.361}, "sites": [["Tl", "3a", 0, 0, 0], ["Tl", "3a", 0, 0, 0.5001], ["Sr", "3a", 0, 0, 0.2279], ["Ca", "3a", 0, 0, 0.7265], ["Cl", "9b", 0.0798, 0.3388, 0.7995], ["Cl", "9b", 0.0874, 0.7266, 0.3017]], "relaxed_in": "r²SCAN+rVV10", "before_relaxation": {"source": "a calculated one from the Alexandria database", "space_group": "R3", "cell": {"a": 7.698, "c": 19.268}, "sites": [["Tl", "3a", 0, 0, 0], ["Tl", "3a", 0, 0, 0.4993], ["Sr", "3a", 0, 0, 0.2185], ["Ca", "3a", 0, 0, 0.7174], ["Cl", "9b", 0.0822, 0.3383, 0.791], ["Cl", "9b", 0.0887, 0.7312, 0.2945]]}}, "values": {"formation_energy_eV_per_atom": -2.175, "energy_above_hull_meV_per_atom": 47, "cohesive_energy_eV_per_atom": 3.85, "band_gap_eV": 4.78, "gap_is_direct": false, "least_direct_gap_eV": 4.84, "density_g_per_cm3": 4.02, "volume_Å3_per_atom": 30.96, "magnetic_order": "none", "formation_energy_with_spin_orbit_eV_per_atom": -2.138, "band_gap_with_spin_orbit_eV": 4.43, "least_direct_gap_with_spin_orbit_eV": 4.5, "dimensions_of_bonding": 3, "is_polar": true, "nearest_neighbours_Å": {"Ca–Cl": 2.7, "Sr–Cl": 2.84, "Tl–Cl": 3.17}, "neighbours": {"Tl1": "6 Cl (3 at 3.17 and 3 at 3.34 Å)", "Tl2": "6 Cl (3 at 3.20 and 3 at 3.28 Å)", "Sr": "6 Cl (3 at 2.84 and 3 at 2.87 Å) [SrCl₆ octahedron, angles 86 to 99°]", "Ca": "6 Cl (3 at 2.70 and 3 at 2.72 Å) [CaCl₆ octahedron, angles 86 to 97°]", "Cl1": "1 Ca at 2.70 Å, 1 Sr at 2.87 Å and 2 Tl at 3.20 and 3.34 Å", "Cl2": "1 Ca at 2.72 Å, 1 Sr at 2.84 Å and 2 Tl at 3.17 and 3.28 Å"}, "lowest_mixture_of_other_formulas": [{"formula": "TlCaCl3", "space_group": "Cmcm", "share_of_atoms": 0.5, "formation_energy_eV_per_atom": -2.191, "structure_is_from": "the Materials Project"}, {"formula": "TlSr2Cl5", "space_group": "P2_1/c", "share_of_atoms": 0.4, "formation_energy_eV_per_atom": -2.512, "structure_is_from": "the Materials Project"}, {"formula": "TlCl", "space_group": "Pm-3m", "share_of_atoms": 0.1, "formation_energy_eV_per_atom": -1.214, "structure_is_from": "the Materials Project"}], "energy_above_that_mixture_meV_per_atom": 47}, "notes_on_the_results": {"notes": ["Through its 6 Cl, Tl1 shares a face with 1 Sr, edges with 3 Ca, and corners with 6 Tl (Tl–Cl–Tl 111 to 113°) and 3 Sr. Through its 6 Cl, Tl2 shares a face with 1 Ca, edges with 3 Sr, and corners with 6 Tl (Tl–Cl–Tl 111 to 113°) and 3 Ca. Through its 6 Cl, Sr shares a face with 1 Tl, edges with 3 Tl, and corners with 3 Tl and 6 Ca. Through its 6 Cl, Ca shares a face with 1 Tl, edges with 3 Tl, and corners with 3 Tl and 6 Sr.", "The formation energy is relative to hcp Tl, fcc Sr (ferromagnetic in r²SCAN+rVV10, unlike the real metal; the moments lower that metal by about 8 meV per Sr atom), fcc Ca and Cl₂ molecules.", "No moments survive from a start with parallel spins.", "The band gap is indirect, from the zone-boundary point k = (0, 0, 1.5) to the zone-boundary point k = (0, 0.5, 1). The least direct gap lies at the zone-boundary point k = (0, 0, 1.5). Here k is in the reciprocal axes of the conventional cell."], "on_the_method": {"known_error": "On compounds with a large volume per atom in our tests, it missed measured formation enthalpies by 0.06 eV per atom and volumes by 1.7% on average. Its competing phases and elements may have used any of our builds. Put on one zero, their energies agreed within 0.13 meV per atom in nine of ten, but about one magnetic run in fifty ended in another state."}}, "run_times": {"relaxation_and_ground_state": ["The learned potential PET-MAD, first guess at the structure, which DFT may not use (10 atoms): 13 s on 4 vCPUs (Intel Xeon).", "Our DFT code, r²SCAN+rVV10 single point, 2 runs (10 atoms, 3×3×3 k-mesh): 12 s and 21 s (spin-polarised) on 4 vCPUs (Intel Xeon).", "Our DFT code, r²SCAN+rVV10 relaxation (10 atoms, 3×3×3 k-mesh, 6 steps): 18 s on 4 vCPUs (Intel Xeon).", "Our DFT code, r²SCAN+rVV10 relaxation (10 atoms, 5×5×5 k-mesh, 2 steps): 8 s on 16 vCPUs (Intel Xeon).", "Our DFT code, r²SCAN+rVV10 single point with band energies, 2 runs (10 atoms, 3×3×3 k-mesh): 9 s (bands at 10 k-points) and 28 s (bands at 42 k-points) on 4 vCPUs (Intel Xeon).", "Our DFT code, r²SCAN+rVV10+SOC single point with band energies, 2 runs (10 atoms, 3×3×3 k-mesh): 12 s (bands at 8 k-points) and 16 s (with a search for the band edges over many further k-points) on 16 vCPUs (Intel Xeon).", "Together these used 16 vCPU-minutes."]}}